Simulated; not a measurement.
{"formula": "Y3NiPd2In3", "space_group": "P-62m", "property": "relaxed structure and formation energy", "method": {"name": "r²SCAN", "program": "dft", "known_error": "On alloys and other crystals with few anions or none in our tests, it missed measured formation enthalpies by 0.05 eV per atom and volumes by 1.5% on average. Its competing phases and elements may have used one too. Put on one zero, their energies agreed within 0.13 meV per atom in nine of ten, but about one magnetic run in fifty ended in another state."}, "notes": ["A learned potential took the relaxation's first steps, and DFT finished it. No distortion of lower symmetry was looked for, except any that an order of spins or orbitals brings, so the crystal may be unstable against one.", "The hull is built from a list of measured and predicted phases of these elements, in the same method. Most of those were relaxed by a learned potential and then loosely by DFT, which in a few left the potential's cell as it was.", "In our tests the cohesive energies of 22 transition metals missed by 0.4 eV per atom on average, and a compound carries its elements' errors in proportion.", "The states at the Fermi level are averaged over about 0.1 eV.", "Our list of phases has no other structure of this formula, so none was compared."], "structure": {"cell": {"a": 7.636, "c": 3.765}, "sites": [["Y", "3f", 0.4081, 0, 0], ["Ni", "1a", 0, 0, 0], ["Pd", "2d", "1/3", "2/3", 0.5], ["In", "3g", 0.7521, 0, 0.5]], "relaxed_in": "r²SCAN", "before_relaxation": {"source": "a guess, made by putting other elements into another crystal's structure, and relaxing or resizing it with learned potentials", "space_group": "P-62m", "cell": {"a": 7.639, "c": 3.778}, "sites": [["Y", "3f", 0.4099, 0, 0], ["Ni", "1a", 0, 0, 0], ["Pd", "2d", "1/3", "2/3", 0.5], ["In", "3g", 0.753, 0, 0.5]]}}, "values": {"formation_energy_eV_per_atom": -0.797, "energy_above_hull_meV_per_atom": 0, "cohesive_energy_eV_per_atom": 4.4, "band_gap_eV": 0.0, "states_at_fermi_level_per_eV_per_atom": 0.87, "unenhanced_sommerfeld_coefficient_mJ_per_K2_per_mol_of_atoms": 2.04, "density_g_per_cm3": 7.71, "volume_Å3_per_atom": 21.12, "magnetic_order": "none", "dimensions_of_bonding": 3, "is_polar": false, "nearest_neighbours_Å": {"Ni–In": 2.67, "Pd–In": 2.93, "Y–Pd": 2.98}, "neighbours": {"Y": "4 Pd at 2.98 Å, 1 Ni at 3.12 Å and 6 In (2 at 3.23 and 4 at 3.31 Å)", "Ni": "6 In at 2.67 Å and 3 Y at 3.12 Å", "Pd": "3 In at 2.93 Å and 6 Y at 2.98 Å", "In": "2 Ni at 2.67 Å, 2 Pd at 2.93 Å, 6 Y (2 at 3.23 and 4 at 3.31 Å) and 2 In at 3.28 Å"}, "shortest_distances_of_other_pairs_Å": {"Y–Y": 3.76, "Ni–Ni": 3.76, "Pd–Pd": 3.76}, "lowest_mixture_of_other_formulas": [{"formula": "YPdIn", "space_group": "P-62m", "share_of_atoms": 0.667, "formation_energy_eV_per_atom": -0.903, "structure_is_from": "the Materials Project"}, {"formula": "Y3Ni2In4", "space_group": "P-6", "share_of_atoms": 0.167, "formation_energy_eV_per_atom": -0.593, "structure_is_by_analogy": true}, {"formula": "Y2Ni2In", "space_group": "Cmmm", "share_of_atoms": 0.093, "formation_energy_eV_per_atom": -0.537, "structure_is_from": "the Materials Project"}, {"formula": "YNi2In", "space_group": "Pmma", "share_of_atoms": 0.074, "formation_energy_eV_per_atom": -0.466, "structure_is_by_analogy": true}], "energy_above_that_mixture_meV_per_atom": -12}, "notes_on_the_results": {"notes": ["The formation energy is relative to hcp Y (ferromagnetic in r²SCAN, unlike the real metal; the moments lower that metal by about 40 meV per Y atom), ferromagnetic fcc Ni, fcc Pd (ferromagnetic in r²SCAN, unlike the real metal; the moments lower that metal by about 10 meV per Pd atom) and tetragonal In.", "The relaxed crystal is itself among the listed phases, one built by analogy with a form of Y₃NiPt₂In₃.", "No lower state came from starting with parallel spins."]}, "run_times": {"relaxation_and_ground_state": ["The learned potential PET-OMat, first guess at the structure, which DFT may not use (9 atoms): 8 s on 4 vCPUs (Intel Xeon).", "r²SCAN single point, 5 runs (9 atoms): from 12 s (225 k-points, light settings) to 26 s (225 k-points, spin-polarised, light settings) on 4 vCPUs (AMD EPYC), summing to 1.9 min.", "r²SCAN relaxation (9 atoms, 250 k-points, 6 steps): 54 s on 4 vCPUs (AMD EPYC).", "r²SCAN relaxation (9 atoms, 637 k-points, 7 steps): 21 s on 16 vCPUs (AMD EPYC).", "r²SCAN single point with band energies (9 atoms, 275 k-points, bands at 128 k-points): 14 s on 16 vCPUs (AMD EPYC).", "Together these used 21 vCPU-minutes."]}}